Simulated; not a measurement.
{"formula": "Y4PtPS2", "space_group": "P2/m", "property": "relaxed structure and formation energy", "method": {"name": "r²SCAN", "program": "dft", "known_error": "On compounds other than oxides and halides in our tests, it missed measured formation enthalpies by 0.06 eV per atom and volumes by 1.6% on average. Its competing phases and elements may have used any of our builds. Put on one zero, their energies agreed within 0.13 meV per atom in nine of ten, but about one magnetic run in fifty ended in another state."}, "notes": ["A learned potential took the relaxation's first steps, and DFT finished it. No distortion of lower symmetry was looked for, except any that an order of spins or orbitals brings, so the crystal may be unstable against one.", "The values with spin–orbit coupling rest on a further run, with no atom moved. All the others leave it out.", "The hull is built from a list of measured and predicted phases of these elements, in the same method. Most of those were relaxed by a learned potential and then loosely by DFT, which in a few left the potential's cell as it was.", "In our tests the cohesive energies of 22 transition metals missed by 0.4 eV per atom on average, and a compound carries its elements' errors in proportion.", "The states at the Fermi level are averaged over about 0.1 eV.", "A label such as Y1 counts that element's sites, in the structure's order.", "Our list of phases has no other structure of this formula, so none was compared."], "structure": {"cell": {"a": 6.902, "b": 3.959, "c": 6.988, "beta": 109.07}, "sites": [["Y", "2m", 0.2536, 0, 0.7548], ["Y", "2n", 0.2487, 0.5, 0.2463], ["Pt", "1a", 0, 0, 0], ["P", "1e", 0.5, 0.5, 0], ["S", "1f", 0, 0.5, 0.5], ["S", "1g", 0.5, 0, 0.5]], "relaxed_in": "r²SCAN", "before_relaxation": {"source": "a calculated one from the Alexandria database", "space_group": "P2/m", "cell": {"a": 6.933, "b": 3.962, "c": 6.985, "beta": 108.88}, "sites": [["Y", "2m", 0.2552, 0, 0.7539], ["Y", "2n", 0.252, 0.5, 0.2488], ["Pt", "1a", 0, 0, 0], ["P", "1e", 0.5, 0.5, 0], ["S", "1f", 0, 0.5, 0.5], ["S", "1g", 0.5, 0, 0.5]]}}, "values": {"formation_energy_eV_per_atom": -1.897, "energy_above_hull_meV_per_atom": 86, "cohesive_energy_eV_per_atom": 5.83, "band_gap_eV": 0.0, "states_at_fermi_level_per_eV_per_atom": 0.51, "unenhanced_sommerfeld_coefficient_mJ_per_K2_per_mol_of_atoms": 1.21, "density_g_per_cm3": 5.94, "volume_Å3_per_atom": 22.56, "magnetic_order": "none", "formation_energy_with_spin_orbit_eV_per_atom": -1.894, "band_gap_with_spin_orbit_eV": 0.0, "states_at_fermi_level_with_spin_orbit_per_eV_per_atom": 0.52, "dimensions_of_bonding": 3, "is_polar": false, "nearest_neighbours_Å": {"Y–P": 2.8, "Y–Pt": 2.81, "Y–S": 2.84}, "neighbours": {"Y1": "2 P at 2.80 Å, 1 Pt at 2.82 Å and 3 S (1 at 2.84 and 2 at 2.85 Å)", "Y2": "2 Pt at 2.81 Å, 1 P at 2.81 Å and 3 S at 2.84 Å", "Pt": "6 Y (4 at 2.81 and 2 at 2.82 Å) [octahedron]", "P": "6 Y (4 at 2.80 and 2 at 2.81 Å)", "S1": "6 Y (2 at 2.84 and 4 at 2.85 Å)", "S2": "6 Y at 2.84 Å"}, "shortest_distances_of_other_pairs_Å": {"Y–Y": 3.96, "Pt–Pt": 3.96}, "lowest_mixture_of_other_formulas": [{"formula": "Y3PS2", "space_group": "Immm", "share_of_atoms": 0.75, "formation_energy_eV_per_atom": -2.194, "structure_is_from": "Alexandria"}, {"formula": "YPt", "space_group": "Pnma", "share_of_atoms": 0.25, "formation_energy_eV_per_atom": -1.351, "structure_is_from": "the Materials Project"}], "energy_above_that_mixture_meV_per_atom": 86}, "notes_on_the_results": {"notes": ["Through its 2 P and 3 S, Y1 shares edges with 8 Y, and corners with 9 Y (Y–P/S–Y 89 to 180°). Through its 1 P and 3 S, Y2 shares edges with 5 Y, and corners with 10 Y (Y–S/P–Y 88 to 180°). That count leaves out Pt.", "The formation energy is relative to hcp Y (ferromagnetic in r²SCAN, unlike the real metal; the moments lower that metal by about 40 meV per Y atom), fcc Pt, black P (measured enthalpies usually start from red P or else from white P, which lies higher) and orthorhombic S₈.", "No lower state came from starting with parallel or opposed spins. The first, coarse run had moments, which died in the relaxation."]}, "run_times": {"relaxation_and_ground_state": ["The learned potential PET-MAD, first guess at the structure, which DFT may not use (8 atoms): 14 s on 4 vCPUs (AMD EPYC).", "r²SCAN single point, 9 runs (8 atoms): from 8 s (200 k-points, light settings) to 24 s (200 k-points, spin-polarised, light settings) on 4 vCPUs (AMD EPYC), summing to 2.5 min.", "r²SCAN single point, 3 runs: from 8 s (8 atoms, 480 k-points) to 19 s (16 atoms, 100 k-points, spin-polarised, light settings) on 16 vCPUs, summing to 38 s.", "r²SCAN relaxation, 3 runs (8 atoms): from 21 s (480 k-points, 5 steps) to 25 s (240 k-points, spin-polarised, 6 steps) on 16 vCPUs (AMD EPYC), summing to 70 s.", "r²SCAN single point with band energies (8 atoms, 250 k-points, bands at 354 k-points): 12 s on 16 vCPUs (AMD EPYC).", "r²SCAN single point with density of states (8 atoms, 120 k-points, 960-point k-mesh for the density of states): 9 s on 16 vCPUs (AMD EPYC).", "r²SCAN+SOC single point with density of states (8 atoms, 120 k-points, 960-point k-mesh for the density of states): 26 s on 16 vCPUs (AMD EPYC).", "Together these used 52 vCPU-minutes."]}}